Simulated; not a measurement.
{"property": "binding energies and charge levels of a defect pair", "host": "crystalline InGaZnO₄, with Ga and Zn ordered in rows", "formula": "InGaZnO4", "space_group": "P2/m", "defect": "Hf on a site of In next to Li on a site of Zn", "symbol": "Hf_In–Li_Zn", "method": "The defects' values and the gaps are calculated by DFT, and not measured. The main ones are the hybrid HSE06's, with PBE0's and r²SCAN's beside them where those were obtained. The program is the DFT code, a plane-wave PAW code, at 420 eV, with one mean-value k-point in each supercell. In every functional the cell is held at r²SCAN's lattice, and the host's sites and the distances between them are r²SCAN's. At each charge r²SCAN relaxed many starts in the small cell (sites, bonds made or broken, spins and random moves), and the best of those in the main cell. HSE06 then relaxed the best few at the charges that might be stable, with further starts where a carrier might settle on one atom. PBE0, whose gap is wider, relaxed HSE06's lowest states again. Charged cells have Kumagai and Oba's correction (Phys. Rev. B 89, 195205), by our own code, with the static permittivity. Band edges are the perfect crystal's in the same functional, a hybrid's from a coarse mesh plus r²SCAN's change to a fine one, and they aren't shifted to the measured gap. As a check of the size, r²SCAN's lowest structures were relaxed again in the large cell. There is no spin–orbit coupling, dispersion term or vibrational energy. Each run's spin is collinear and fixed. Open shells with no net spin were tried only on dangling bonds in a covalent crystal, or where some moments had turned over by themselves. Holes on separate anions were mostly tried only with parallel spins, so their net spin is undecided.", "known_error": "Against 60 measured levels of pairs, most of them in Si and none a deep one in an oxide, this method's HSE06 missed by 0.09 eV on average and by at most 0.42, so close levels or spins may be in the wrong order, and 14 of the 60 came out metastable or at or beyond a band's edge. Against 18 measured binding energies HSE06 missed by 0.21 eV on average and by at most 0.74, nearly always binding too strongly. Other functionals' values weren't checked against measurements. Levels in wide-gap oxides and nitrides are probably less sure, since they move with the share of exact exchange. The large cell moved about 95% of r²SCAN's levels and bindings by 0.09 eV or less, though it tends to move a layered host's further. Searching 61 defects again, with three times the random moves, found a lower state in HSE06 for 5 of them, by 0.2 to 0.5 eV, and at 7 of 183 stable charges.", "definitions": "The two parts are nearest neighbours of their kinds of site, and an interstitial lies beside its partner or on an atom beside it. A binding energy is the separate parts' energy less the pair's, so it's positive where they attract. At a fixed charge the parts share it in the cheapest way that their counted states allow, which may leave a hole (h⁺) or an electron (e⁻) to the crystal. At a given Fermi level each has its own stable charge, and electrons come and go at that level. A neutral defect is the lowest of its neutral state and its charged ones with their carriers given to the crystal, at the band's edge or self-trapped. Each charge has the lowest sites, shape and spin that were found for it, so a level may join states on unlike sites. Levels are thermodynamic. Stable charges, structures and unlabelled values are HSE06's. A level at or just beyond an edge is of a localised state, and may lie inside the real gap, above all where HSE06's is too narrow. Another functional's values are for the same charges, from its own valence band, and may lie outside its own gap. They're left out where no such state was obtained in it, or its lowest isn't counted. A state isn't counted if a carrier has over 30% of its weight spread on the far half of the atoms, so shallow, hydrogen-like levels are missing, and such a donor or acceptor shows as charged across the gap. Nor is one in which the host breaks down at an extreme charge, by joining its anions with more holes than the parts bring or by further atoms leaving their sites, though most that have a milder charge's shape do count, as do most pairs with v_O at +2. Such states weren't searched in full. A state's energy is its cell's less the perfect cell's, with its electrons exchanged at the valence band's top and no reservoir for its atoms. Its nearest atoms are in Å from its middle. An atom's moment is the spin in its share of the cell, which can be a neighbour's dangling bond's. A small v is a vacancy.", "notes_with_values_in_HSE06_unless_they_name_another_method": [], "band_gap_eV": {"HSE06": 2.98, "PBE0": 3.68, "r2SCAN": 1.78}, "binding_energies": {"at_fixed_charge": [{"reaction": "Hf_In(+1) + Li_Zn(+1) → Hf_In–Li_Zn(+2)", "binding_eV": {"HSE06": -0.04, "PBE0": -0.03}}, {"reaction": "Hf_In(+1) + Li_Zn(0) → Hf_In–Li_Zn(+1)", "binding_eV": {"HSE06": 0.11, "PBE0": 0.11}}, {"reaction": "Hf_In(+1) + Li_Zn(-1) → Hf_In–Li_Zn(0)", "binding_eV": {"HSE06": 0.48, "PBE0": 0.48, "r2SCAN": 0.48, "r2SCAN_in_the_large_cell": 0.47}}], "by_fermi_level_in_HSE06": [{"fermi_level": "the valence band's top", "reaction": "Hf_In(+1) + Li_Zn(+1) → Hf_In–Li_Zn(+2)", "binding_eV": {"HSE06": -0.04}}, {"fermi_level": "mid-gap", "reaction": "Hf_In(+1) + Li_Zn(-1) → Hf_In–Li_Zn(0)", "binding_eV": {"HSE06": 0.48}}, {"fermi_level": "the conduction band's bottom", "reaction": "Hf_In(+1) + Li_Zn(-1) → Hf_In–Li_Zn(0)", "binding_eV": {"HSE06": 0.48}}], "between_neutral_defects_in_HSE06": {"binding_eV": {"HSE06": 2.86}, "with_their_carriers_in_the_crystal": ["Hf_In(+1)"]}}, "stable_charges_in_HSE06": [2, 1, 0], "charge_transition_levels": [{"transition": "(+2/+1)", "above_valence_band_eV": {"HSE06": 0.04, "PBE0": 0.43}, "below_conduction_band_in_HSE06_eV": 2.94}, {"transition": "(+1/0)", "above_valence_band_eV": {"HSE06": 0.23, "PBE0": 0.61}, "below_conduction_band_in_HSE06_eV": 2.75}], "parts_alone": {"Hf_In": {"stable_charges_in_HSE06": [1], "charge_transition_levels": []}, "Li_Zn": {"stable_charges_in_HSE06": [1, 0, -1], "charge_transition_levels": [{"transition": "(+1/0)", "above_valence_band_eV": {"HSE06": 0.19, "PBE0": 0.57}, "below_conduction_band_in_HSE06_eV": 2.79}, {"transition": "(0/-1)", "above_valence_band_eV": {"HSE06": 0.6, "PBE0": 0.98, "r2SCAN": 0.1}, "below_conduction_band_in_HSE06_eV": 2.39}]}}, "states": [{"method": "HSE06", "charge": 2, "stable_for_fermi_levels_eV": [0.0, 0.04], "net_spin_μB": 2, "structure": "One Li lies on a 5-fold site of Zn, with 5 O at 1.92 to 2.21 Å. One Hf lies 0.47 Å from a 6-fold site of In, with 7 O at 2.07 to 2.36 Å. Those two atoms are 3.12 Å apart. Its largest moments, in μB, are 0.84 on O and 0.80 on O.", "energy_eV": {"HSE06": -7012.196}, "of_which_Kumagai_Oba_correction_eV": 0.531, "nearest_atoms": ["Li -0.79 0.44 1.27", "Hf 0.79 -0.44 -1.27", "O 0.88 -0.44 0.97", "O -0.76 2.42 1.35", "O -0.97 0.48 -0.71", "O 0.73 -2.46 -0.74", "O -2.61 -0.55 1.41", "O 2.55 0.57 -0.65", "O 0.80 1.31 -2.62", "O -0.77 0.53 3.48", "O 2.34 -1.34 -2.60", "O -0.78 -1.38 -2.76"], "next_state_found": {"method": "HSE06", "higher_by_eV": {"HSE06": 0.29}, "net_spin_μB": 2, "structure": "One Li lies on a 5-fold site of Zn, with 5 O at 1.95 to 2.23 Å. One Hf lies 0.48 Å from a 6-fold site of In, with 7 O at 2.06 to 2.36 Å. Those two atoms are 3.14 Å apart. Its largest moments, in μB, are 0.81 on O and 0.74 on O."}}, {"method": "HSE06", "charge": 1, "stable_for_fermi_levels_eV": [0.04, 0.23], "net_spin_μB": 1, "structure": "One Li lies on a 5-fold site of Zn, with 5 O at 1.92 to 2.23 Å. One Hf lies 0.48 Å from a 6-fold site of In, with 7 O at 2.06 to 2.36 Å. Those two atoms are 3.14 Å apart. Its largest moments, in μB, are 0.81 on O.", "energy_eV": {"HSE06": -7012.155}, "of_which_Kumagai_Oba_correction_eV": 0.137, "nearest_atoms": ["Li -0.79 0.50 1.27", "Hf 0.79 -0.50 -1.27", "O -0.79 2.38 1.65", "O 0.88 -0.48 0.96", "O -0.97 0.42 -0.72", "O 0.73 -2.51 -0.74", "O 2.55 0.51 -0.66", "O -2.63 -0.60 1.41", "O 0.80 1.26 -2.61", "O -0.76 0.40 3.50", "O 2.33 -1.39 -2.61", "O -0.78 -1.44 -2.76"]}, {"method": "HSE06", "charge": 0, "stable_for_fermi_levels_eV": [0.23, 2.98], "net_spin_μB": 0, "structure": "One Li lies on a 5-fold site of Zn, with 5 O at 1.97 to 2.30 Å. One Hf lies 0.48 Å from a 6-fold site of In, with 7 O at 2.04 to 2.36 Å. Those two atoms are 3.16 Å apart.", "energy_eV": {"HSE06": -7011.923}, "of_which_Kumagai_Oba_correction_eV": 0, "nearest_atoms": ["Li -0.84 0.47 1.26", "Hf 0.84 -0.47 -1.26", "O -0.75 2.39 1.67", "O -0.90 0.46 -0.73", "O 0.93 -0.46 0.97", "O -2.56 -0.56 1.54", "O 0.78 -2.48 -0.73", "O 2.60 0.54 -0.65", "O 0.86 1.29 -2.61", "O 2.39 -1.37 -2.60", "O -0.68 0.45 3.55", "O -0.73 -1.41 -2.75"], "next_state_found": {"method": "HSE06", "higher_by_eV": {"HSE06": 0.15}, "net_spin_μB": 0, "structure": "One Hf lies 0.40 Å from a 6-fold site of In, with 7 O at 2.02 to 2.46 Å. One Li lies on a 5-fold site of Zn, with 5 O at 1.96 to 2.32 Å. Those two atoms are 3.30 Å apart."}}], "search": {"charges_tried": [-2, -1, 0, 1, 2], "r2SCAN_relaxations_in_the_small_cell": 332, "r2SCAN_relaxations_in_the_main_cell": 14, "HSE06_relaxations": 12}, "host_crystal": {"lattice": "relaxed in r²SCAN", "primitive_cell_Å": ["6.6339 0.0247 0.0277", "-1.6478 2.8541 0.0000", "1.6985 0.9806 8.6079"], "atoms_Å": ["Ga 1.6543 2.8578 0.0470", "In 1.6927 2.8800 5.5759", "Ga 0.0327 1.9216 2.4968", "O 1.6350 2.8467 2.2002", "O 0.0520 1.9327 0.3436", "O 6.6606 1.9428 4.4664", "O 5.0066 0.9878 6.7130", "Zn 1.6929 0.9774 8.5639", "In 5.0097 2.8923 5.5897", "Zn 3.3403 1.9285 2.5878", "O 5.0529 2.9173 2.3209", "O 3.2680 1.8868 0.2505", "O 3.3670 1.9440 4.5695", "O 1.6662 0.9620 6.5822"], "static_permittivity_in_r2SCAN_xx_yy_zz": [9.2, 9.1, 17.2], "supercells": {"small": {"atoms": 84, "nearest_image_Å": 9.9}, "main": {"atoms": 168, "nearest_image_Å": 13.2, "matrix": [[-2, -3, 1], [0, 3, -1], [-1, -3, -1]], "k_point": [0.147, 0.187, -0.292]}, "large": {"atoms": 336, "nearest_image_Å": 17.3}}}, "run_times": ["search of many r²SCAN relaxations, four at a time, in the small cell, 8 runs (84 atoms): 552 to 2,086 s each on 16 vCPUs (AMD EPYC, Intel Xeon).", "r²SCAN relaxation, in the main cell, 15 runs: 69 to 404 s each on 8 vCPUs (AMD EPYC).", "HSE06 band edges, in the primitive cell (14 atoms): 20 s on 32 vCPUs (AMD EPYC).", "r²SCAN band edges, in the primitive cell, 2 runs (14 atoms): 8 to 75 s each on 32 vCPUs (AMD EPYC).", "HSE06 relaxation, in the main cell, 13 runs: 7 to 32 s each on one H100.", "r²SCAN relaxation, in the large cell: 64 s on 32 vCPUs (AMD EPYC).", "r²SCAN relaxation, in the large cell, 2 runs: 7 to 12 s each on one H100.", "PBE0 relaxation, in the main cell, 4 runs: 7 to 12 s each on one H100.", "PBE0 band edges, in the primitive cell (14 atoms): 19 s on 32 vCPUs (AMD EPYC)."]}